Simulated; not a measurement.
{"formula": "ErPdSn", "space_group": "Pnma", "property": "surface energy and work function", "of": {"face": "(1 0 0)", "termination": "Er, with PdSn at 1.36 Å beneath it as cut"}, "method": {"name": "r²SCAN on a slab", "program": "our DFT code", "known_error": "In our r²SCAN tests, work functions were 0.2 eV too low on average and up to 0.7 (37 faces of 16 crystals), and five elements' mean surface energies within 21% of measurement; compounds' are untested."}, "notes": ["The surface stress is rough: in our test on one face of a metal, it went from 0.8 to 1.9 N/m with the mesh and the thickness.", "The cut parts a slightly buckled plane of atoms, and a face that ends in the whole plane can have very different values.", "The cut breaks 16.5 Er–Pd (3.31 to 3.32 Å), 16.5 Er–Sn (3.17 to 3.22 Å), 5.5 Er–Er (3.62 Å) and 5.5 Pd–Sn (2.86 Å) bonds per nm², for the two new faces together.", "The slab is bare and stoichiometric. A learned potential (PET-OMat) chose its cut and starting positions, from which r²SCAN relaxed it. A reconstruction may have been missed, and no other thickness was tried.", "The values leave out spin–orbit coupling.", "The remaining notes are on the crystal's structure and ground state.", "A real form can lie above another if it is made at high pressure or temperature. DFT can also misrank two forms, as r²SCAN puts rutile above anatase, and hcp Co above bcc.", "Er is calculated as trivalent, with its 4f electrons held in the core, so their moment and levels are left out. Its PAW file is pslibrary's, regenerated with an added f projector that was set by agreement with VASP.", "The ground state's values with spin–orbit coupling are our DFT code's without it, plus the changes that VASP finds in r²SCAN, since our DFT code can't add it with our PAW files that hold 4f electrons in the core."], "structure": {"cell": {"a": 7.116, "b": 4.597, "c": 7.888}, "sites": [["Er", "4c", 0.0092, 0.25, 0.2081], ["Pd", "4c", 0.2962, 0.25, 0.9172], ["Sn", "4c", 0.1976, 0.25, 0.5884]], "relaxed_in": "r²SCAN", "starting_structure": "a calculated one from the Materials Project", "slab": {"atoms": 24, "thickness_A": 14.2, "surface_cell": {"a": 4.6, "b": 7.89, "gamma": 90.0}}}, "values": {"surface_energy_J_per_m2": 1.34, "work_function_eV": 2.84, "tensile_surface_stress_averaged_over_directions_N_per_m": 0.5, "outer_atoms_move_out_from_slab_middle_A": {"Er": -0.37}}, "ground_state": {"method": "r²SCAN", "program": "our DFT code", "energy_above_hull_meV_per_atom": 14, "magnetic_order_without_4f_moments": "none"}, "notes_on_the_results": {"notes": ["The remaining notes are on the crystal's structure and ground state.", "The crystal lies 14 meV per atom above another structure of this formula, one from the Materials Project in space group P-62m."]}, "run_times": {"this_property": ["The learned potential PET-OMat, first guess at the structure, which DFT may not use (12 atoms): 12 s on 4 vCPUs (AMD EPYC).", "The learned potential PET-OMat, screening and relaxations of candidate slabs, 3 runs (at most 112 atoms): from 36 s (1 face) to 3.5 min (13 faces) on 16 vCPUs, summing to 4.8 min.", "Our DFT code, r²SCAN relaxation in a fixed cell, 3 runs (24 atoms, cell with vacuum): from 59 s (40 k-points, 6 steps) to 72 s (48 k-points, 5 steps) on 16 vCPUs (Intel Xeon), summing to 3.4 min.", "Our DFT code, r²SCAN single point, 6 runs: from 18 s (12 atoms, 864 k-points) to 34 s (24 atoms, 96 k-points, cell with vacuum) on 16 vCPUs (AMD EPYC), summing to 2.4 min.", "Together these used 2.8 vCPU-hours.", "These runs were for 3 cuts of its faces together."]}}